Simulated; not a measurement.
{"formula": "Ba6BiB3S12", "space_group": "P2_1/c", "property": "the gap and the moments in HISS, a hybrid with two range separations", "method": {"name": "a middle-range hybrid, starting from the crystal as relaxed in r²SCAN+rVV10", "program": "dft", "run_in": "HISS", "in_general": "HISS has exact exchange only at middle range (Lucero et al., 2012). Spin–orbit coupling and zero-point motion are left out. Allowing for those, in our tests it usually beat HSE06 in main-group semiconductors above 1.5 eV (tetrahedral ones mostly within 0.3), copper and silver halides, and wide-gap ionic crystals, though there it stays too narrow. Narrower gaps were too wide, and transition-metal oxides' by up to 3 eV. The DFT code gives the levels and the moments, and our own scripts find the band edges among them.", "caveats": ["Spin–orbit coupling, which is left out, may narrow this gap. In our tests on 266 insulators with bismuth, pooled over methods from PBE and r²SCAN to hybrids and G₀W₀, it took 0.45 eV off the gap in the median, and up to 1.7.", "The authors of HISS fitted its three parameters partly to the band gaps of a small set of solids, and this crystal may have been among them."]}, "notes": ["The DFT code calculated the crystal as relaxed in r²SCAN+rVV10, with no atom moved, in HISS, which has exact exchange only at middle range, on PBE: at most 36%, where two electrons are 0.8 Å apart, and none where they meet or are far apart."], "values": {"band_gap_by_HISS_in_eV": 3.83, "excess_of_the_least_direct_gap_over_the_band_gap_by_HISS_in_eV": 0}, "structure": {"cell": {"a": 12.902, "b": 21.126, "c": 8.367, "beta": 101.57}, "sites": [["Ba", "4e", 0.0115, 0.158, 0.3689], ["Ba", "4e", 0.109, 0.6324, 0.6601], ["Ba", "4e", 0.2638, 0.0822, 0.0638], ["Ba", "4e", 0.2694, 0.0125, 0.5518], ["Ba", "4e", 0.3678, 0.638, 0.4065], ["Ba", "4e", 0.4849, 0.6665, 0.9723], ["Bi", "4e", 0.2604, 0.2451, 0.7392], ["B", "4e", 0.0573, 0.0061, 0.7694], ["B", "4e", 0.2365, 0.7203, 0.0293], ["B", "4e", 0.4711, 0.5316, 0.7339], ["S", "4e", 0.0783, 0.0185, 0.2401], ["S", "4e", 0.0931, 0.0853, 0.7101], ["S", "4e", 0.1104, 0.205, 0.0253], ["S", "4e", 0.1335, 0.7379, 0.3938], ["S", "4e", 0.1653, 0.5477, 0.3485], ["S", "4e", 0.2296, 0.6346, 0.0339], ["S", "4e", 0.2631, 0.1533, 0.4225], ["S", "4e", 0.3365, 0.5571, 0.732], ["S", "4e", 0.3462, 0.7401, 0.6617], ["S", "4e", 0.4093, 0.2061, 0.1149], ["S", "4e", 0.4342, 0.0886, 0.8154], ["S", "4e", 0.4943, 0.5493, 0.206]], "relaxed_in": "r²SCAN+rVV10", "starting_structure": "a measured one from the Crystallography Open Database"}, "notes_on_the_results": {"notes": ["Band gap (HISS): 3.83 eV, direct, at a point near k = (0.15, 0, −0.12). The valence bands are as high at a point near k = (0.09, 0, −0.27), to within 0.01 eV. Spin–orbit coupling, which is left out, may narrow this gap. In our tests on 266 insulators with bismuth, pooled over methods from PBE and r²SCAN to hybrids and G₀W₀, it took 0.45 eV off the gap in the median, and up to 1.7. r²SCAN+rVV10's own gap is 2.86 eV, and direct. Here k is in the reciprocal axes of the conventional cell."]}, "run_times": {"this_calculation": ["HISS single point with band energies (88 atoms, 3 k-points, bands at 3 k-points): 2.7 h on 32 vCPUs (Intel Xeon)."]}}